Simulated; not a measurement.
{"step": "Ru(cymene)(tmm)* → Ru(tmm)* + cymene*", "abbreviations": {"tmm": "trimethylenemethane, C4H6", "cymene": "p-cymene, C10H14"}, "face": "Ru(0001)", "about": "Part of a network of reactions for the thermal atomic layer deposition of Ru on itself. The slab was cut from the crystal at rev-vdW-DF2's lattice (a = 2.711, c = 4.276 Å), and is 6.4 Å thick, with its lowest 50% of atoms held. In rev-vdW-DF2's tests of this slab with Cl, CO and an adatom, a finer k-mesh than the energies' moved an energy of adsorption by up to 0.01 eV (0.5%), a wider cell (where the site was the same) by 0.01 eV (0.6%), and more held layers by 0.07 eV (3.3%), where the percentages are of those energies' mean size.", "method": "Plane-wave PAW DFT in our DFT code. rev-vdW-DF2 made the structures and vibrations, from starts that learned potentials proposed, and r²SCAN+rVV10, optB88-vdW and RPBE are single points on those structures. optB88-vdW is close kin to rev-vdW-DF2, so their agreement shows little, and RPBE has no dispersion, so it binds large fragments too weakly. A star marks what is adsorbed. Each fragment is alone in its cell on a clean face, where a film that grows is crowded and rough. Energies are electronic, with no zero-point energy unless they say so. The slab is Ru100, with its lowest 50 atoms held, in a cell of 1.59 nm² by 27.5 Å, with a dipole correction. Its k-mesh is 2×2 shifted for structures and 3×3 shifted for energies, which are extrapolated from a Gaussian smearing of 0.2 eV. Each energy had a search for lower electronic states. rev-vdW-DF2's also tested for a magnet, and the other methods have spin only where it found one. Wavenumbers are with the slab held still, so by the reduced mass the stretch of a bond to one of its atoms is too low, by up to about half where that atom is much the lighter. Reactants and products are each at their lowest found, and apart, from runs that aren't among those timed here. For a metal complex that any cycle doses, a whole silane, H2, O2, O3 and N2O, that is only among the forms in which it lands from the gas. Free molecules and solids were relaxed in rev-vdW-DF2 too, in cells and meshes of their own, and each method has one cutoff for them and the slab. Atoms count as bonded within 1.22 times the sum of their covalent radii plus 0.1 Å, and hollows of different stacking aren't told apart.", "search": "The learned potential PET-MAD began 64 scans, and refined the lowest. Another learned potential climbed from 32 copies of the lowest tops. DFT tried 3 of the lowest paths, and a lower one may exist. Moves between sites and conformers are taken to be faster than the step. One calculator jumped between all these structures, which is the likely cause of any warning on its trajectory's energy.", "known_errors": ["Against 15 barriers of small molecules on Ru, Rh, Ir and NiAl, derived from measurements (three are those of functionals that match molecular beams, one of them RPBE), the mean absolute error was 0.41 eV (46% of the mean size) in rev-vdW-DF2, 0.50 (55%) in r²SCAN+rVV10, 0.35 (39%) in optB88-vdW and 0.16 (18%) in RPBE. On average rev-vdW-DF2 put the 7 from the gas 0.56 eV (77%) too low, the 5 splittings on the surface 0.29 eV (31%) too low and the 3 recombinations 0.28 eV (22%) too high. In rev-vdW-DF2, 29 differences between them of over 0.2 eV (0.87 on average) were 58% off, and 86% had the right sign. So rev-vdW-DF2 missed our pass mark (0.2 eV and 25%, with differences under 50% off and 85% right in sign). RPBE met it. Trends between faces are barely tested. No measured case had a halogen, a precursor or a large ligand, or was on Mo or a silicide.", "In all 26 whole reactions that were checked against tabulated enthalpies (of metal halides, carbonyls and RuO₄), all four methods put the way from the gaseous precursor to the film too far uphill, by a mean 1.6 to 1.9 eV a molecule (47% to 57% of the mean size). Their spread doesn't show this error, and how it's shared among the steps is unknown.", "A random 162 steps were searched again on PET-MAD alone, about three times as hard and from another seed. In rev-vdW-DF2 its top was over 0.1 eV lower (about 14% of a typical barrier) in 24, and that much higher in 11. Only 10 of the lower ones were converged saddles that lead to the products, and those were at most 0.5 eV lower.", "As a test of the program alone, VASP made r²SCAN+rVV10 single points on the same structures for 1099 steps of smaller fragments without spin. Its barriers differed from our DFT code's by a mean 0.004 eV (0.6% of their mean size), and by at most 0.03."], "outcome": "The top is a saddle that was converged on DFT's forces, with a negative curvature along its mode. DFT relaxations from its two sides gave the structures before and after it. Those could stop at 0.05 eV/Å, so either may be a shelf and no true minimum. It's the highest point of a path of several stages, not all of which DFT followed. The saddle's mode hardly changes the reacting Ru–C distance, so it's mainly another motion, such as a turn, a slide or an approach to the slab.", "top_above_the_reactants_eV": {"rev-vdW-DF2": 0.88, "r²SCAN+rVV10": 0.87, "optB88-vdW": 0.88, "RPBE": 0.69, "range": "0.19 eV, 23% of their mean size (0.01 eV without RPBE)"}, "top_above_the_free_molecule_eV": {"rev-vdW-DF2": -0.92, "r²SCAN+rVV10": -1.41, "optB88-vdW": -0.85, "RPBE": 1.73, "range": "3.14 eV, 256% of their mean size (0.56 eV without RPBE)", "signs": "differ, but only by RPBE's"}, "reaction_energy_eV": {"rev-vdW-DF2": -2.96, "r²SCAN+rVV10": -3.27, "optB88-vdW": -2.71, "RPBE": -2.1, "range": "1.17 eV, 42% of their mean size (0.56 eV without RPBE)", "signs": "agree"}, "rates": {"about": "By transition-state theory, at kT/h over the highest in free energy of the top and the two sides, with no tunnelling, diffusion or count of equivalent paths. Where two fragments meet, a constant is per site, and is to be multiplied by both coverages. The adsorbate's atoms vibrate harmonically on a rigid slab, with imaginary modes and those under 50 cm⁻¹ raised to that, which understates the entropy of what is loosely bound.", "°C": [200, 300, 400], "forward": {"rev-vdW-DF2_zero_point_change_to_the_top_eV": -0.07, "rev-vdW-DF2_prefactor_over_the_top_at_300_°C_per_s": "5.5e+12", "log10_rate_constant_per_s": {"rev-vdW-DF2": [4.1, 5.6, 6.7], "r²SCAN+rVV10": [4.2, 5.7, 6.7], "optB88-vdW": [4.0, 5.6, 6.6], "RPBE": [6.1, 7.2, 8.1], "range": [2.1, 1.6, 1.5], "range_without_RPBE": [0.2, 0.1, 0.1]}}, "backward": {"rev-vdW-DF2_zero_point_change_to_the_top_eV": 0.05, "rev-vdW-DF2_prefactor_over_the_top_at_300_°C_per_s": "3.8e+13", "log10_rate_constant_per_s": {"rev-vdW-DF2": [-27.9, -20.7, -15.6], "r²SCAN+rVV10": [-31.1, -23.3, -17.8], "optB88-vdW": [-25.2, -18.5, -13.7], "RPBE": [-16.7, -11.4, -7.7], "range": [14.4, 11.9, 10.1], "range_without_RPBE": [5.9, 4.8, 4.1]}}, "from_the_gas": {"about": "Of an ideal gas that is trapped at every collision, and then either leaves or takes this step, on 15 sites a nm².", "collisions_per_site_and_s_at_10_Pa": [4700.0, 4300.0, 4000.0], "log10_chance_per_collision": {"rev-vdW-DF2": [0.0, 0.0, 0.0], "r²SCAN+rVV10": [0.0, 0.0, 0.0], "optB88-vdW": [0.0, 0.0, 0.0], "RPBE": [-23.0, -20.0, -17.8], "range": [23.0, 20.0, 17.8], "range_without_RPBE": [0.0, 0.0, 0.0]}}}, "in_rev-vdW-DF2": {"apart": {"Ru(cymene)(tmm)*": "C to 1 Ru (×3); H to 1 Ru", "Ru(tmm)*": "Ru to 4 Ru; C to 1 Ru; C to 3 Ru; C to 2 Ru", "cymene*": "C to 1 Ru (×5); H to 1 Ru"}, "along_the_path": {"before": {"eV_against_the_top_on_the_structures_mesh": -0.16, "parting_Ru1–C17_Å": 2.19, "bonded": "C to 1 Ru (×5)"}, "top": {"eV_against_the_top_on_the_structures_mesh": 0.0, "parting_Ru1–C17_Å": 2.23, "bonded": "C to 1 Ru (×4); H to 1 Ru"}, "after": {"eV_against_the_top_on_the_structures_mesh": -2.79, "parting_Ru1–C17_Å": 3.82, "bonded": "Ru to 4 Ru; C to 1 Ru (×5); H to 1 Ru"}}, "at_the_top": {"bonds_to_the_slab_Å": {"C16–Ru(s)": [2.17], "C19–Ru(s)": [2.19], "H23–Ru(s)": [1.89], "C32–Ru(s)": [2.18], "C34–Ru(s)": [2.42]}, "own_bonds_Å": {"Ru1–C2": 2.13, "Ru1–C5": 2.01, "C2–C5": 1.45, "Ru1–C6": 2.1, "C5–C6": 1.45, "Ru1–C9": 2.11, "C5–C9": 1.45, "C12–C16": 1.51, "Ru1–C17": 2.23, "C16–C17": 1.46, "Ru1–C19": 2.26, "C17–C19": 1.47, "C19–C21": 1.45, "C21–C22": 1.52, "C22–H23": 1.17, "C22–C24": 1.53, "C22–C28": 1.53, "C21–C32": 1.44, "C16–C34": 1.45, "C32–C34": 1.46}, "bader_charge_e": -0.21, "bader_charges_e": {"Ru1": 0.53, "C2": -0.12, "C5": -0.07, "C6": -0.11, "C9": -0.11, "C12": 0.03, "C16": -0.07, "C17": -0.19, "C19": -0.26, "C21": -0.06, "C22": 0.04, "C24": 0.02, "C28": 0.01, "C32": -0.11, "C34": -0.13}, "work_function_eV": {"clean": 5.29, "with_it": 4.13}, "d_band_centre_of_the_bonded_atoms_when_clean_eV": -1.46, "largest_move_of_a_slab_atom_Å": 0.08, "wavenumbers_cm-1": "69i 16 32 42 55 72 75 92 102 114 131 184 207 215 261 278 280 299 305 341 351 366 372 411 420 442 456 464 471 480 521 563 613 645 671 706 733 739 745 755 766 792 837 848 863 892 909 915 923 926 935 945 980 987 999 1000 1005 1022 1052 1072 1087 1123 1142 1187 1208 1253 1305 1310 1314 1341 1345 1351 1361 1381 1389 1396 1407 1411 1423 1430 1432 1433 1434 1448 1457 2195 2690 2813 2875 2880 2924 2929 2938 2950 2950 2988 3002 3009 3014 3016 3021 3089 3092 3101 3103", "structure_Å": "Ru1 0.00 0.00 4.18; C2 -0.20 0.24 6.29; H3 0.60 0.81 6.75; H4 -1.21 0.50 6.62; C5 0.06 -1.12 5.85; C6 -0.99 -1.66 5.01; H7 -2.03 -1.47 5.27; H8 -0.81 -2.60 4.47; C9 1.36 -1.23 5.21; H10 2.21 -0.71 5.66; H11 1.62 -2.16 4.69; C12 3.55 0.31 2.90; H13 4.50 0.78 2.58; H14 3.48 0.42 4.00; H15 3.61 -0.77 2.68; C16 2.37 0.96 2.22; C17 1.08 0.29 2.25; H18 1.03 -0.83 2.20; C19 -0.17 1.06 2.19; H20 -1.12 0.49 2.34; C21 -0.16 2.51 2.28; C22 -1.40 3.25 2.74; H23 -2.05 3.67 1.87; C24 -1.09 4.53 3.53; H25 -2.03 5.02 3.82; H26 -0.52 5.26 2.93; H27 -0.52 4.29 4.44; C28 -2.41 2.37 3.48; H29 -1.94 1.92 4.37; H30 -2.81 1.56 2.84; H31 -3.27 2.98 3.80; C32 1.12 3.18 2.20; H33 1.22 4.17 2.62; C34 2.34 2.40 2.07; H35 3.27 2.93 2.33; Ru(s) 2.44 1.06 0.06; Ru(s) -0.36 1.04 0.01; Ru(s) -1.72 3.44 0.02; Ru(s) 1.03 3.44 0.03"}}, "notes": ["Ru(cymene)(tmm)* is taken as it lands from the gas, with no full bond from its Ru to the slab. A form with one may be much lower, and may be the one in which it lands on another face.", "Whatever has over nine atoms other than H is in a wider cell than the rest. Each energy is taken against its own cell's clean slab.", "In RPBE the reactant lies above the free molecule at this structure, so that method's rates here mean little."], "run_times": ["a search for a fragment's poses with the learned potential PET-MAD (135 atoms): 1,266 s on 16 vCPUs (AMD EPYC).", "a search for a step's saddles with the learned potential PET-MAD (135 atoms): 8,008 s on 16 vCPUs (AMD EPYC).", "rev-vdW-DF2 search for a saddle and its ends in our DFT code, with the learned potential PET-MAD choosing the steps, 2 runs (135 atoms): 3,091 to 7,420 s each on 16 vCPUs (AMD EPYC, Intel Xeon).", "rev-vdW-DF2 relaxation of a slab in our DFT code (100 atoms): 82 s on 16 vCPUs (AMD EPYC).", "rev-vdW-DF2 single point on a slab in our DFT code, with a search for lower electronic states, 3 runs (100 to 135 atoms): 43 to 1,503 s each on 16 vCPUs (AMD EPYC).", "r²SCAN+rVV10 single point on a slab in our DFT code, with a search for lower electronic states, 2 runs (100 to 135 atoms): 330 to 657 s each on 16 vCPUs (AMD EPYC).", "optB88-vdW single point on a slab in our DFT code, with a search for lower electronic states, 2 runs (100 to 135 atoms): 94 to 194 s each on 16 vCPUs (AMD EPYC).", "RPBE single point on a slab in our DFT code, with a search for lower electronic states, 2 runs (100 to 135 atoms): 73 to 86 s each on 16 vCPUs (AMD EPYC).", "searches for saddles and their ends with a learned potential, and not DFT (135 atoms): 15 s on one shared H100.", "rev-vdW-DF2 force constants of an adsorbate by finite differences in our DFT code, 6 runs (135 atoms): 1,924 to 2,543 s each on 16 vCPUs (AMD EPYC)."]}